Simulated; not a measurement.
{"formula": "UNpN4", "space_group": "R-3m", "property": "relaxed structure and formation energy", "method": {"name": "r²SCAN", "program": "dft", "known_error": "On compounds of Pa to Cm in our tests, with or without rVV10, it missed over 50 measured formation enthalpies by 0.07 to 0.08 eV per atom and 147 volumes by 2.2% on average."}, "notes": ["A learned potential took the relaxation's first steps, and DFT finished it. No distortion of lower symmetry was looked for, except any that an order of spins or orbitals brings, so the crystal may be unstable against one.", "The values with spin–orbit coupling rest on a further run, with no atom moved and the spins started along c. All the others leave it out. With Pa to Cm we haven't tested the coupling's effect on the formation energy against measurement, and it can differ much between functionals and between programs.", "The hull is built from a list of measured and predicted phases of these elements, in the same method. Most of those were relaxed by a learned potential and then loosely by DFT, which in a few left the potential's cell as it was.", "In our tests the cohesive energies of Th to Cm missed by up to 1 eV per atom.", "The states at the Fermi level are averaged over about 0.1 eV.", "A label such as N1 counts that element's sites, in the structure's order.", "Our list of phases has no other structure of this formula, so none was compared.", "A partly filled 5f shell has several states in r²SCAN, and a calculation can end in one that is up to 0.1 eV per atom above the lowest, with another gap and another ranking of the magnetic orders. In our tests, r²SCAN's volumes for metals with moments on uranium, plutonium or americium ran from 6% too small to 15% too large. In our tests against measurement, r²SCAN bound U₂N₃ too strongly, by 0.12 to 0.15 eV per atom, though it had UN's formation energy right.", "The moments on neptunium are the spins alone, without the orbital moment, which opposes the spin and is usually as large or larger. The real moments on neptunium, and their order, may be quite different, and in many such metals they vanish.", "Uranium and neptunium have no stable isotopes, so this crystal is radioactive.", "DFT can miss strong correlation in the 5f bands of uranium and neptunium, so the real states at the Fermi level may be quite different.", "r²SCAN can give a metal moments that are too large, or that the real one lacks, and can choose the wrong order."], "caution": "Some of these results are doubtful; see the notes after them.", "values": {"formation_energy_eV_per_atom": -1.337, "energy_above_hull_meV_per_atom": 94, "cohesive_energy_eV_per_atom": 6.17, "band_gap_eV": 0.0, "states_at_fermi_level_per_eV_per_atom": 0.42, "unenhanced_sommerfeld_coefficient_mJ_per_K2_per_mol_of_atoms": 0.98, "density_g_per_cm3": 12.21, "volume_Å3_per_atom": 12.04, "magnetic_order": "ferromagnetic", "kind_of_order_is_decided_in_this_method": false, "net_moment_μB_per_formula_unit": 1.0, "formation_energy_with_spin_orbit_eV_per_atom": -1.408, "band_gap_with_spin_orbit_eV": 0.0, "states_at_fermi_level_with_spin_orbit_per_eV_per_atom": 0.58, "dimensions_of_bonding": 3, "is_polar": false, "nearest_neighbours_Å": {"Np–N": 2.26, "U–N": 2.27}, "neighbours": {"U": "8 N (6 at 2.27 and 2 at 2.28 Å), 6 Np at 3.71 Å and 6 U at 3.71 Å [UN₈ cube]", "Np": "8 N (2 at 2.26 and 6 at 2.27 Å), 6 U at 3.71 Å and 6 Np at 3.71 Å [NpN₈ cube]", "N1": "3 Np at 2.27 Å and 1 U at 2.28 Å", "N2": "1 Np at 2.26 Å and 3 U at 2.27 Å"}, "lowest_mixture_of_other_formulas": [{"formula": "UNp6N12", "space_group": "R-3", "share_of_atoms": 0.528, "formation_energy_eV_per_atom": -1.48, "structure_is_from": "Alexandria"}, {"formula": "UN2", "space_group": "Fm-3m", "share_of_atoms": 0.417, "formation_energy_eV_per_atom": -1.558, "structure_is_from": "the Materials Project"}, {"formula": "N2", "space_group": "Pa-3", "share_of_atoms": 0.056, "formation_energy_eV_per_atom": -0.016, "structure_is_from": "the Materials Project"}], "energy_above_that_mixture_meV_per_atom": 94}, "structure": {"cell": {"a": 3.714, "c": 18.141}, "sites": [["U", "3a", 0, 0, 0], ["Np", "3b", 0, 0, 0.5], ["N", "6c", 0, 0, 0.1258], ["N", "6c", 0, 0, 0.3751]], "relaxed_in": "r²SCAN", "before_relaxation": {"source": "a calculated one from the Alexandria database", "space_group": "R-3m", "cell": {"a": 3.717, "c": 18.167}, "sites": [["U", "3a", 0, 0, 0], ["Np", "3b", 0, 0, 0.5], ["N", "6c", 0, 0, 0.1255], ["N", "6c", 0, 0, 0.3757]]}}, "notes_on_the_results": {"notes": ["Through its 8 N, U shares edges with 6 U and 6 Np. Through its 8 N, Np shares edges with 6 U and 6 Np.", "The formation energy is relative to α-U, α-Np and N₂ molecules.", "The magnetic order is undecided, since the lowest states are too close to rank with confidence.", "Spin–orbit coupling's change in the states at the Fermi level is so large that it may come from a sharp peak in the density of states, and is then unreliable."]}, "run_times": {"relaxation_and_ground_state": ["The learned potential PET-OMat, first guess at the structure, which DFT may not use (6 atoms): 8 s on 4 vCPUs (AMD EPYC).", "r²SCAN single point, 12 runs: from 18 s (6 atoms, 784 k-points, light settings) to 2.0 min (6 atoms, 1,350 k-points, spin-polarised) on 4 vCPUs (Intel Xeon), summing to 13 min.", "r²SCAN single point, 16 runs (spin-polarised): from 15 s (12 atoms, 128 k-points, light settings) to 9.5 min (24 atoms, 400 k-points, light settings) on 16 vCPUs, summing to 32 min.", "r²SCAN relaxation (6 atoms, 500 k-points, spin-polarised, 7 steps): 40 s on 16 vCPUs (Intel Xeon).", "r²SCAN single point with band energies (6 atoms, 1,350 k-points, bands at 300 k-points, spin-polarised): 43 s on 16 vCPUs (Intel Xeon).", "r²SCAN single point with band energies, 2 runs (6 atoms, 1,350 k-points, spin-polarised): 81 s (bands at 30 k-points) and 83 s (bands at 11 k-points) on 4 vCPUs (Intel Xeon).", "r²SCAN single point with density of states (6 atoms, 256 k-points, 2,048-point k-mesh for the density of states, spin-polarised): 40 s on 4 vCPUs (Intel Xeon).", "r²SCAN+SOC single point with density of states (6 atoms, 256 k-points, 2,048-point k-mesh for the density of states): 62 s on 16 vCPUs (Intel Xeon).", "Together these used 10 vCPU-hours."]}}